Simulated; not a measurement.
{"series": "recombinative desorption, as the site's atoms change (reaction: Cl* + H* → HCl(g); crystal: Si; face: (110); cover of the other sites: H; site: two bonded surface atoms)", "what_changes": "the site's atoms", "about": "These values are gathered from the members' own records, and the series may have further members that aren't given here. A pair of members is compared in the methods that have both. The methods disagree on it if two put it in opposite orders, each by more than any stated margin, and it's otherwise too close to tell if one is within that margin. Signs are counted likewise. A percentage is null where the mean size is within the margin. Agreement between methods doesn't show that they're right.", "quantities": [{"quantity": "the barrier from the lowest earlier minimum on the surface to the saddle, in eV", "methods_and_checks": ["Plane-wave PAW DFT on slabs in the DFT code, with no zero-point terms. A learned potential proposed the structures, r²SCAN+rVV10 converged them, and any other method is a single point on those. This sort of step missed our check against measurements. Against 6 measured barriers to the desorption of H₂ from Si, Ge and diamond, and of HCl and HBr from Ge, with zero-point terms added and the lowest of our mechanisms for each, r²SCAN+rVV10 was off by 0.33 eV on average (15% of their mean size), and too high in 4. On the same structures the error was 0.34 eV (15%) in HSE06-D3(BJ), 0.43 eV (19%) in rev-vdW-DF2, 0.49 eV (21%) in RPBE. Of 8 differences over 0.3 eV between those cases, r²SCAN+rVV10 had the right sign in 8, and was off by 0.63 eV (39%) on average. Most of the references rest on desorption peaks with an assumed prefactor, and are uncertain by about 15%. The largest misses, on diamond, are each for one mechanism. RPBE has no dispersion term, so can put a state that dispersion binds, as it does a large adsorbed molecule, far too high. The methods' agreement is therefore also counted without it. A value “on a cluster” is a hybrid's on the slab, corrected to the named method on a cluster that is cut from it, and so isn't independent of that hybrid's."], "members": [{"member": "at two bonded surface atoms (Ge–Cl and Ge–H)", "r²SCAN+rVV10": 2.04, "CCSD(T) on a cluster": 2.25, "HSE06-D3(BJ)": 2.07, "rev-vdW-DF2": 1.79, "RPBE": 1.76, "ωB97M-V on a cluster": 2.24}, {"member": "at two bonded surface atoms (Si–Cl and Ge–H)", "r²SCAN+rVV10": 2.44, "CCSD(T) on a cluster": 2.57, "HSE06-D3(BJ)": 2.42, "rev-vdW-DF2": 2.18, "RPBE": 2.16, "ωB97M-V on a cluster": 2.55}, {"member": "at two bonded surface atoms (Si–Cl and Si–H)", "r²SCAN+rVV10": 2.82, "CCSD(T) on a cluster": 2.89, "HSE06-D3(BJ)": 2.74, "rev-vdW-DF2": 2.58, "RPBE": 2.55, "ωB97M-V on a cluster": 2.85}], "agreement": {"margin": 0.03, "all methods but CCSD(T) on a cluster and RPBE and ωB97M-V on a cluster": {"on_each_member's_sign": {"agree": 3, "disagree": 0}, "on_each_pair's_order": {"agree": 3, "disagree": 0}}, "all methods": {"on_each_member's_sign": {"agree": 3, "disagree": 0}, "on_each_pair's_order": {"agree": 3, "disagree": 0}}, "HSE06-D3(BJ) against r²SCAN+rVV10": {"on_each_member's_sign": {"agree": 3, "disagree": 0}, "on_each_pair's_order": {"agree": 3, "disagree": 0}, "mean_difference": -0.0233, "mean_absolute_difference_as_percent_of_the_mean_size": 1.8, "mean_absolute_difference_in_changes_between_members_as_percent_of_their_mean_size": 14.1}, "rev-vdW-DF2 against r²SCAN+rVV10": {"on_each_member's_sign": {"agree": 3, "disagree": 0}, "on_each_pair's_order": {"agree": 3, "disagree": 0}, "mean_difference": -0.25, "mean_absolute_difference_as_percent_of_the_mean_size": 10.3, "mean_absolute_difference_in_changes_between_members_as_percent_of_their_mean_size": 2.6}, "CCSD(T) on a cluster against r²SCAN+rVV10": {"on_each_member's_sign": {"agree": 3, "disagree": 0}, "on_each_pair's_order": {"agree": 3, "disagree": 0}, "mean_difference": 0.137, "mean_absolute_difference_as_percent_of_the_mean_size": 5.6, "mean_absolute_difference_in_changes_between_members_as_percent_of_their_mean_size": 17.9}, "RPBE against r²SCAN+rVV10": {"on_each_member's_sign": {"agree": 3, "disagree": 0}, "on_each_pair's_order": {"agree": 3, "disagree": 0}, "mean_difference": -0.277, "mean_absolute_difference_as_percent_of_the_mean_size": 11.4, "mean_absolute_difference_in_changes_between_members_as_percent_of_their_mean_size": 1.3}, "ωB97M-V on a cluster against r²SCAN+rVV10": {"on_each_member's_sign": {"agree": 3, "disagree": 0}, "on_each_pair's_order": {"agree": 3, "disagree": 0}, "mean_difference": 0.113, "mean_absolute_difference_as_percent_of_the_mean_size": 4.7, "mean_absolute_difference_in_changes_between_members_as_percent_of_their_mean_size": 21.8}}}, {"quantity": "the largest rise on the whole way from the reactants to the products, any desorption included, in eV", "methods_and_checks": ["Plane-wave PAW DFT on slabs in the DFT code, with no zero-point terms. A learned potential proposed the structures, r²SCAN+rVV10 converged them, and any other method is a single point on those. This sort of step missed our check against measurements. Against 6 measured barriers to the desorption of H₂ from Si, Ge and diamond, and of HCl and HBr from Ge, with zero-point terms added and the lowest of our mechanisms for each, r²SCAN+rVV10 was off by 0.33 eV on average (15% of their mean size), and too high in 4. On the same structures the error was 0.34 eV (15%) in HSE06-D3(BJ), 0.43 eV (19%) in rev-vdW-DF2, 0.49 eV (21%) in RPBE. Of 8 differences over 0.3 eV between those cases, r²SCAN+rVV10 had the right sign in 8, and was off by 0.63 eV (39%) on average. Most of the references rest on desorption peaks with an assumed prefactor, and are uncertain by about 15%. The largest misses, on diamond, are each for one mechanism. RPBE has no dispersion term, so can put a state that dispersion binds, as it does a large adsorbed molecule, far too high. The methods' agreement is therefore also counted without it. A value “on a cluster” is a hybrid's on the slab, corrected to the named method on a cluster that is cut from it, and so isn't independent of that hybrid's."], "members": [{"member": "at two bonded surface atoms (Ge–Cl and Ge–H)", "r²SCAN+rVV10": 2.2, "CCSD(T) on a cluster": 2.25, "HSE06-D3(BJ)": 2.19, "rev-vdW-DF2": 1.87, "RPBE": 1.76, "ωB97M-V on a cluster": 2.26}, {"member": "at two bonded surface atoms (Si–Cl and Ge–H)", "r²SCAN+rVV10": 2.69, "CCSD(T) on a cluster": 2.69, "HSE06-D3(BJ)": 2.66, "rev-vdW-DF2": 2.36, "RPBE": 2.16, "ωB97M-V on a cluster": 2.75}, {"member": "at two bonded surface atoms (Si–Cl and Si–H)", "r²SCAN+rVV10": 3.12, "CCSD(T) on a cluster": 3.07, "HSE06-D3(BJ)": 3.06, "rev-vdW-DF2": 2.85, "RPBE": 2.55, "ωB97M-V on a cluster": 3.14}], "agreement": {"margin": 0.03, "all methods but CCSD(T) on a cluster and RPBE and ωB97M-V on a cluster": {"on_each_member's_sign": {"agree": 3, "disagree": 0}, "on_each_pair's_order": {"agree": 3, "disagree": 0}}, "all methods": {"on_each_member's_sign": {"agree": 3, "disagree": 0}, "on_each_pair's_order": {"agree": 3, "disagree": 0}}, "HSE06-D3(BJ) against r²SCAN+rVV10": {"on_each_member's_sign": {"agree": 3, "disagree": 0}, "on_each_pair's_order": {"agree": 3, "disagree": 0}, "mean_difference": -0.0333, "mean_absolute_difference_as_percent_of_the_mean_size": 1.2, "mean_absolute_difference_in_changes_between_members_as_percent_of_their_mean_size": 5.4}, "rev-vdW-DF2 against r²SCAN+rVV10": {"on_each_member's_sign": {"agree": 3, "disagree": 0}, "on_each_pair's_order": {"agree": 3, "disagree": 0}, "mean_difference": -0.31, "mean_absolute_difference_as_percent_of_the_mean_size": 11.6, "mean_absolute_difference_in_changes_between_members_as_percent_of_their_mean_size": 6.5}, "CCSD(T) on a cluster against r²SCAN+rVV10": {"on_each_member's_sign": {"agree": 3, "disagree": 0}, "on_each_pair's_order": {"agree": 3, "disagree": 0}, "mean_difference": 0.0, "mean_absolute_difference_as_percent_of_the_mean_size": 1.2, "mean_absolute_difference_in_changes_between_members_as_percent_of_their_mean_size": 10.9}, "RPBE against r²SCAN+rVV10": {"on_each_member's_sign": {"agree": 3, "disagree": 0}, "on_each_pair's_order": {"agree": 3, "disagree": 0}, "mean_difference": -0.513, "mean_absolute_difference_as_percent_of_the_mean_size": 19.2, "mean_absolute_difference_in_changes_between_members_as_percent_of_their_mean_size": 14.1}, "ωB97M-V on a cluster against r²SCAN+rVV10": {"on_each_member's_sign": {"agree": 3, "disagree": 0}, "on_each_pair's_order": {"agree": 3, "disagree": 0}, "mean_difference": 0.0467, "mean_absolute_difference_as_percent_of_the_mean_size": 1.7, "mean_absolute_difference_in_changes_between_members_as_percent_of_their_mean_size": 4.3}}}, {"quantity": "the reaction energy, in eV", "methods_and_checks": ["Plane-wave PAW DFT on slabs in the DFT code, with no zero-point terms. A learned potential proposed the structures, r²SCAN+rVV10 converged them, and any other method is a single point on those. This sort of step missed our check against measurements. Against 6 measured barriers to the desorption of H₂ from Si, Ge and diamond, and of HCl and HBr from Ge, with zero-point terms added and the lowest of our mechanisms for each, r²SCAN+rVV10 was off by 0.33 eV on average (15% of their mean size), and too high in 4. On the same structures the error was 0.34 eV (15%) in HSE06-D3(BJ), 0.43 eV (19%) in rev-vdW-DF2, 0.49 eV (21%) in RPBE. Of 8 differences over 0.3 eV between those cases, r²SCAN+rVV10 had the right sign in 8, and was off by 0.63 eV (39%) on average. Most of the references rest on desorption peaks with an assumed prefactor, and are uncertain by about 15%. The largest misses, on diamond, are each for one mechanism. RPBE has no dispersion term, so can put a state that dispersion binds, as it does a large adsorbed molecule, far too high. The methods' agreement is therefore also counted without it. A value “on a cluster” is a hybrid's on the slab, corrected to the named method on a cluster that is cut from it, and so isn't independent of that hybrid's."], "members": [{"member": "at two bonded surface atoms (Ge–Cl and Ge–H)", "r²SCAN+rVV10": 2.2, "CCSD(T) on a cluster": 2.21, "HSE06-D3(BJ)": 2.19, "rev-vdW-DF2": 1.87, "RPBE": 1.44, "ωB97M-V on a cluster": 2.26}, {"member": "at two bonded surface atoms (Si–Cl and Ge–H)", "r²SCAN+rVV10": 2.69, "CCSD(T) on a cluster": 2.69, "HSE06-D3(BJ)": 2.66, "rev-vdW-DF2": 2.36, "RPBE": 1.93, "ωB97M-V on a cluster": 2.75}, {"member": "at two bonded surface atoms (Si–Cl and Si–H)", "r²SCAN+rVV10": 3.12, "CCSD(T) on a cluster": 3.07, "HSE06-D3(BJ)": 3.06, "rev-vdW-DF2": 2.85, "RPBE": 2.44, "ωB97M-V on a cluster": 3.14}], "agreement": {"margin": 0.03, "all methods but CCSD(T) on a cluster and RPBE and ωB97M-V on a cluster": {"on_each_member's_sign": {"agree": 3, "disagree": 0}, "on_each_pair's_order": {"agree": 3, "disagree": 0}}, "all methods": {"on_each_member's_sign": {"agree": 3, "disagree": 0}, "on_each_pair's_order": {"agree": 3, "disagree": 0}}, "HSE06-D3(BJ) against r²SCAN+rVV10": {"on_each_member's_sign": {"agree": 3, "disagree": 0}, "on_each_pair's_order": {"agree": 3, "disagree": 0}, "mean_difference": -0.0333, "mean_absolute_difference_as_percent_of_the_mean_size": 1.2, "mean_absolute_difference_in_changes_between_members_as_percent_of_their_mean_size": 5.4}, "rev-vdW-DF2 against r²SCAN+rVV10": {"on_each_member's_sign": {"agree": 3, "disagree": 0}, "on_each_pair's_order": {"agree": 3, "disagree": 0}, "mean_difference": -0.31, "mean_absolute_difference_as_percent_of_the_mean_size": 11.6, "mean_absolute_difference_in_changes_between_members_as_percent_of_their_mean_size": 6.5}, "CCSD(T) on a cluster against r²SCAN+rVV10": {"on_each_member's_sign": {"agree": 3, "disagree": 0}, "on_each_pair's_order": {"agree": 3, "disagree": 0}, "mean_difference": -0.0133, "mean_absolute_difference_as_percent_of_the_mean_size": 0.7, "mean_absolute_difference_in_changes_between_members_as_percent_of_their_mean_size": 6.5}, "RPBE against r²SCAN+rVV10": {"on_each_member's_sign": {"agree": 3, "disagree": 0}, "on_each_pair's_order": {"agree": 3, "disagree": 0}, "mean_difference": -0.733, "mean_absolute_difference_as_percent_of_the_mean_size": 27.5, "mean_absolute_difference_in_changes_between_members_as_percent_of_their_mean_size": 8.7}, "ωB97M-V on a cluster against r²SCAN+rVV10": {"on_each_member's_sign": {"agree": 3, "disagree": 0}, "on_each_pair's_order": {"agree": 3, "disagree": 0}, "mean_difference": 0.0467, "mean_absolute_difference_as_percent_of_the_mean_size": 1.7, "mean_absolute_difference_in_changes_between_members_as_percent_of_their_mean_size": 4.3}}}]}